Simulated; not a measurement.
{"formula": "ZrS3", "space_group": "P2_1/m", "property": "a first look at the phonon spectrum and its stability", "method": {"name": "harmonic phonons in a learned potential, starting from the crystal as relaxed in r²SCAN+rVV10", "program": "the learned potential PET-OMAD", "settings": {"potential": "PET-OMAD"}, "run_in": "PET-OMAD", "by_quantity": ["standard entropy: PET-OMAD, harmonic, on a structure that the potential relaxed and DFT didn't, at 298 K", "heat capacity: PET-OMAD, harmonic, at constant volume, on a structure that the potential relaxed and DFT didn't, at 298 K", "highest phonon at Γ without LO–TO splitting: PET-OMAD, harmonic, on a structure that the potential relaxed and DFT didn't"], "in_general": "The potential, and not DFT, relaxes the crystal. Force constants come from moving each atom in a supercell. A potential has no electric fields or spins, so the LO–TO splitting is missing. In PET-MAD, 14 of 217 non-magnetic crystals known at room temperature have imaginary modes, and nine in ten of the stable ones' entropies lie within 8% of measured ones (CRC Handbook; Robie and Hemingway, 1995). The potential gives the forces, and no DFT is run. Our own scripts relax the crystal, and find the force constants and frequencies at the calculated wavevectors. phonopy interpolates, and the scripts sum over its modes.", "caveats": ["The potential has no electric fields, so a polar insulator's LO–TO splitting is missing, and the top of its spectrum may be too low. PET-OMAD learned no dispersion forces, so the low modes that move whole layers, chains or molecules are unsure."]}, "notes": ["Harmonic phonons in the learned potential PET-OMAD, which learned PBEsol, from moving each atom in a supercell at least 17 Å across. The potential itself relaxed the crystal, to 20.68 Å³ per atom, and every value here is for that structure, which DFT didn't relax. The potential has no electric fields, so a polar insulator's LO–TO splitting is missing, and the top of its spectrum may be too low. PET-OMAD learned no dispersion forces, so the low modes that move whole layers, chains or molecules are unsure.", "Dispersion: every mode's frequency in cm⁻¹ along three lines from Γ, in the reciprocal axes of the conventional cell, up to the wave that doubles the primitive cell. A point with * is interpolated."], "structure": {"cell": {"a": 5.147, "b": 3.637, "c": 9.014, "beta": 97.38}, "sites": [["Zr", "2e", 0.2153, 0.25, 0.3453], ["S", "2e", 0.0274, 0.25, 0.8285], ["S", "2e", 0.626, 0.25, 0.8317], ["S", "2e", 0.7375, 0.25, 0.4456]], "relaxed_in": "r²SCAN+rVV10", "starting_structure": "a calculated one from the Materials Project"}, "values": {"has_no_imaginary_phonon_by_a_learned_potential": true, "lowest_optical_phonon_at_Γ_(negative_if_imaginary)_by_a_learned_potential_in_cm⁻¹": 72, "highest_phonon_at_Γ_without_the_LO_shift_by_a_learned_potential_in_cm⁻¹": 518, "lowest_phonon_among_the_waves_that_double_the_cell_(negative_if_imaginary)_by_a_learned_potential_in_cm⁻¹": 16, "most_imaginary_phonon_(negative_or_0_if_there_is_none)_by_a_learned_potential_in_cm⁻¹": 0, "top_of_the_phonon_spectrum_by_a_learned_potential_in_cm⁻¹": 533, "mean_phonon_frequency_by_a_learned_potential_in_cm⁻¹": 232, "ratio_of_the_lowest_phonon_gap's_upper_edge_to_its_lower_(1_if_there_is_no_gap)_by_a_learned_potential": 1.47, "zero-point_energy_by_a_learned_potential_in_meV_per_atom": 43.2, "vibrational_entropy_at_298_K_by_a_learned_potential_in_J/(K·mol_of_atoms)": 27.3, "harmonic_heat_capacity_at_298_K_by_a_learned_potential_in_J/(K·mol_of_atoms)": 22.1}, "notes_on_the_results": {"notes": ["Stability: no mode is imaginary at the wavevectors that were calculated, and the interpolation finds none between them, though it can miss a weak instability to a uniform strain.", "At Γ the optical modes are at 72, 84, 87, 110, 132, 133, 135, 211, 217, 240, 241, 245, 266, 269, 274, 303, 304, 322, 340, 518 and 518 cm⁻¹. The whole spectrum's top is 533 cm⁻¹.", "On the zone's boundary, where a wave doubles the cell, the lowest mode at each point is 16 cm⁻¹ at q = (0, 0, 1/2), 61 cm⁻¹ at q = (0, 1/2, 1/2), 61 cm⁻¹ at q = (0, 1/2, 0), 65 cm⁻¹ at q = (1/2, 0, 0), 65 cm⁻¹ at q = (1/2, 0, 1/2), 106 cm⁻¹ at q = (1/2, 1/2, 0) and 107 cm⁻¹ at q = (1/2, 1/2, 1/2). The softest has 50% of its kinetic energy on S and 50% on Zr, and moves the atoms mostly along a. Here q is in the reciprocal axes of the conventional cell.", "Branches, with each element's share of their kinetic energy: 22 from 0 to 348 cm⁻¹ (73% S, 27% Zr); 2 from 512 to 533 cm⁻¹ (99% S). The gap between them is 164 cm⁻¹ wide, and the frequency of its upper edge is 1.47 times that of its lower edge.", "The mean frequency is 232 cm⁻¹. By element it is 184 for Zr and 248 for S. At 298 K the root-mean-square displacement along one axis, averaged over all directions, is 0.091 Å for Zr and 0.111 Å for S.", "The zero-point energy is 43.2 meV per atom, and the vibrational free energy, with it, is 2 meV per atom at 298 K, −111 at 600 K and −320 at 1000 K. At 298 K the entropy is 27.3 and the heat capacity at constant volume 22.1 J/(K·mol of atoms), which is 89% of 3R. These leave out anharmonicity, thermal expansion and any part of the electrons or spins.", "Along (ζ, 0, 0), ζ = 0: 0 (×3), 72, 84, 87, 110, 132, 133, 135, 211, 217, 240, 241, 245, 266, 269, 274, 303, 304, 322, 340, 518, 518; ζ = 1/8*: 13, 35, 43, 83, 84, 96, 116, 131, 136, 139, 211, 216, 240, 246, 248, 265, 272, 274, 303, 311, 315, 341, 520, 521; ζ = 1/4*: 35, 57, 76, 78, 108, 114, 128, 130, 146, 148, 213, 216, 239, 252, 253, 262, 270, 284, 300, 307, 322, 341, 524, 527; ζ = 3/8*: 58, 64, 71, 87, 128, 131, 136, 138, 155, 156, 213, 214, 238, 248, 257, 260, 270, 284, 298, 316, 322, 336, 527, 532; ζ = 1/2: 65, 66, 77, 78, 136, 139, 140, 140, 158, 159, 214 (×2), 241, 241, 259, 259, 274, 274, 311, 311, 327, 329, 529, 533.", "Along (0, ζ, 0), ζ = 0: as above; ζ = 1/8*: 27, 33, 60, 71, 81, 96, 103, 128, 153, 164, 219, 224, 244, 250, 264, 268, 269, 276, 302, 302, 321, 332, 518, 518; ζ = 1/4: 57, 59, 67, 76, 98, 106, 132, 136, 189, 204, 234, 236, 248, 253, 257, 266, 277, 281, 297, 316, 317, 323, 515, 517; ζ = 3/8*: 63 (×2), 85, 96, 108, 112, 155, 162, 217, 229, 239, 242, 244, 245, 261, 265, 277, 278, 298, 309, 311, 323, 513, 515; ζ = 1/2: 61 (×2), 102 (×2), 115 (×2), 163 (×2), 228 (×2), 240 (×2), 246 (×2), 265 (×2), 275 (×2), 304 (×2), 310 (×2), 513 (×2).", "Along (0, 0, ζ), ζ = 0: as above; ζ = 1/8*: 6, 8, 11, 71, 84, 88, 110, 132, 132, 135, 211, 217, 240, 242, 245, 267, 269, 274, 303, 304, 322, 341, 518, 518; ζ = 1/4*: 11, 15, 20, 68, 83, 90, 109, 131, 132, 135, 211, 217, 240, 242, 245, 268, 269, 273, 303, 304, 322, 344, 518, 519; ζ = 3/8*: 14, 20, 26, 66, 82, 93, 108, 129, 132, 134, 211, 216, 239, 242, 245, 268, 270, 273, 303, 304, 322, 347, 518, 519; ζ = 1/2: 16, 22, 28, 65, 81, 94, 107, 129, 132, 134, 212, 216, 239, 243, 246, 268, 271, 273, 303, 305, 322, 348, 518, 519."]}, "run_times": {"this_calculation": ["The learned potential PET-OMAD, relaxation, and finite-displacement phonons in a supercell (256 atoms, 48 displacements): 38 s on 4 vCPUs (AMD EPYC).", "phonopy, phonon spectrum and thermal properties from given force constants (8 atoms): 2 s on 4 vCPUs (AMD EPYC).", "phonopy, phonon dispersion from given force constants (8 atoms): 2 s on 4 vCPUs (AMD EPYC).", "Together these used 2.8 vCPU-minutes."]}}